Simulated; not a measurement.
{"material": "amorphous SiO₂/largely crystalline HfO₂ with an oxide layer of 50% Al and 50% Po", "family": "dipole layers between amorphous silica and largely crystalline hafnia", "design": {"dopant": "Al", "codopant": "Po", "share": 50}, "added_cations_1e14_per_cm2": {"Al": 3.63, "Po": 3.63}, "method": "Learned potentials made this structure. NEP89 quenched the two films, and PET-MAD relaxed them, and then, with every mass set to 25 u, melted the middle of the stack at 5000 K, held it at 3200 K for 4.5 ps, cooled it to 1400 K in 9 ps and then to 100 K, and relaxed it. r²SCAN at 500 eV (PAW, Γ point, dipole correction) then relaxed it for up to 12 steps, towards 0.12 eV/Å. Atoms tagged 0 stayed where the potentials put them, and those tagged 2 moved as one body. The undoped stacks' and crystalline oxides' values were calculated beforehand in the DFT code, with the same PAW files. A threshold shift is the vacuum step of a blank, which is the same stack with a layer of HfO₂, less this stack's.", "check_against_measurements": "This method missed its check: for six elements, differences between mean shifts were 0.32 V off, where 0.25 was allowed and predicting no change gives 0.44. That supports a large change's direction, and not its size. The other quantities are unchecked. Measured with Al alone, in other stacks: +40 mV for each 10¹⁴/cm² (Suarez-Segovia et al., IEEE Electron Device Letters), and +0.12 V for 0.56 nm of its oxide (Zheng et al., IEEE Transactions on Electron Devices, 2022). No measured shift was compared for Po.", "limits": "There is no silicon channel, gate metal or fixed charge, and the layer was put at the interface by hand. The potentials have no explicit long-range electrostatics. PET-MAD's energies favour large dipoles more than r²SCAN's do, so it probably exaggerates differences between layers. The slab's free faces can set its gap. The melt's height is fixed by an assumed volume for each oxide, which the added thickness mostly repeats.", "note": "This is one small glass. Its step scatters from glass to glass by 0.6 to 1.2 V, depending on the layer, so only the mean of many is a prediction. A state's shares are as the DFT code divides it among the atoms, and another division would give other shares.", "zero_of_the_shifts": "The blank only adds HfO₂ to HfO₂, which should shift nothing, yet its vacuum step lies 0.26 ± 0.05 V from that of the stack with no layer, for an unknown cause. So the zero of these shifts is unsure by about that much, and those from the blank were mostly more negative than the measured ones.", "threshold_shift_of_all_cells_V": {"mean": -0.625, "standard_error": 0.078, "cells": 123, "mean_from_the_stack_with_no_layer": -0.358}, "r2SCAN": {"vacuum_step_hafnia_less_silica_eV": -1.581, "slab_gap_eV": 3.515, "highest_filled_state_shares": {"Si": 0.01, "O": 0.94, "Hf": 0.0, "Po": 0.01, "Al": 0.04}, "lowest_empty_state_shares": {"Si": 0.02, "O": 0.48, "Hf": 0.04, "Po": 0.44, "Al": 0.01}, "threshold_shift_V": 0.34, "largest_force_left_eV_per_angstrom": 0.063, "dopants": {"Al": {"effective_coordination_number": 4.2, "oxygen_bond_angstrom": 1.796, "share_of_its_oxygens_on_Si": 0.53, "share_of_its_oxygens_on_Hf": 0.41}, "Po": {"effective_coordination_number": 4.3, "oxygen_bond_angstrom": 2.144, "share_of_its_oxygens_on_Si": 0.35, "share_of_its_oxygens_on_Hf": 0.53}}, "Si_O_Si_bridges": 40, "oxygens_on_one_Si": 16, "O_O_bonds": 0}, "structure_from_the_learned_potentials": {"cell_angstrom": [10.5, 10.5, 29.0], "elements": "Si Si O O O O Si Si O Si Si Si O O Si O O O O O Si Si Si O Si Si O O Si Si O Si O O O O O Si Si O O O O O O O O O O O Si O Si O O O Si O O O Si O O O O O O O O Si Si O O O O O Hf Hf Hf O O O Hf O O O O O Hf O Hf O Hf O O O O Hf O O Hf O Hf Hf Hf O O Hf Hf O Hf O O O O O Hf O O O O O Hf Hf Hf O Hf O Hf O O O O O O Hf O O O O O Hf O Hf O O O Po O O Al O O Po O O Po Po O O Al Al O O O Al", "tags": "1110111010001000001010101001111100010000111001100100101001011110011001011121111112121222212121211222122211121122221211122121211222111122222211211111111111111111111111", "positions_angstrom": [[2.839, 8.69, 12.823], [8.218, 0.979, 9.171], [2.171, 5.823, 9.581], [2.651, 1.291, 7.192], [2.918, 9.967, 13.809], [7.923, 10.304, 11.748], [5.469, 7.232, 12.896], [8.625, 1.405, 6.083], [8.751, 7.834, 12.574], [2.862, 2.906, 7.123], [1.826, 6.92, 8.476], [10.411, 3.842, 6.033], [6.183, 8.556, 12.376], [6.499, 3.457, 7.356], [7.624, 4.631, 7.4], [4.256, 3.054, 6.202], [7.015, 5.874, 6.577], [8.949, 10.359, 5.66], [6.344, 6.476, 13.988], [7.37, 8.236, 5.535], [0.275, 0.199, 10.945], [3.783, 0.12, 7.23], [2.565, 4.292, 9.931], [3.461, 9.398, 6.199], [7.679, 8.7, 11.759], [7.291, 8.768, 8.741], [8.755, 1.414, 7.726], [9.097, 4.009, 11.084], [0.08, 4.448, 11.599], [7.748, 3.891, 10.219], [0.22, 6.035, 11.651], [5.075, 4.618, 11.808], [2.096, 7.242, 5.33], [6.136, 8.044, 7.851], [7.091, 1.838, 5.597], [3.761, 4.146, 11.005], [9.135, 4.276, 6.946], [0.604, 6.722, 5.817], [6.324, 7.329, 6.387], [3.176, 3.6, 8.582], [0.278, 1.807, 15.04], [1.688, 0.364, 10.116], [7.567, 2.305, 9.849], [7.843, 4.937, 8.964], [9.776, 2.42, 5.451], [7.588, 8.15, 10.198], [1.644, 8.382, 9.153], [1.421, 3.504, 6.616], [3.222, 7.095, 7.653], [8.409, 0.552, 14.456], [3.409, 7.758, 6.174], [8.639, 8.682, 7.782], [3.945, 5.39, 16.749], [4.869, 7.239, 5.666], [3.144, 9.014, 11.26], [10.0, 7.893, 5.552], [8.78, 8.806, 6.133], [1.49, 7.806, 13.176], [7.026, 10.352, 8.989], [6.468, 4.094, 11.178], [3.643, 10.186, 15.269], [6.121, 1.373, 13.458], [5.552, 5.687, 16.56], [5.224, 0.85, 7.006], [3.758, 9.966, 8.691], [1.183, 3.736, 10.583], [8.08, 3.588, 14.29], [0.204, 5.249, 5.196], [0.657, 6.54, 7.434], [2.59, 9.555, 9.795], [5.748, 2.313, 6.484], [9.583, 0.629, 9.937], [3.776, 9.82, 19.218], [6.673, 3.991, 18.33], [7.864, 2.444, 23.798], [8.126, 10.049, 16.766], [7.13, 6.008, 18.108], [5.0, 4.015, 19.614], [4.767, 7.884, 19.673], [8.225, 5.594, 16.281], [2.71, 2.643, 13.541], [2.614, 5.948, 23.792], [9.942, 7.43, 19.656], [10.305, 2.446, 23.741], [6.151, 9.471, 20.185], [7.866, 5.942, 23.793], [2.607, 9.447, 23.796], [10.259, 7.699, 21.784], [9.01, 7.695, 23.371], [1.052, 9.461, 20.085], [6.423, 9.443, 22.271], [0.901, 2.424, 20.15], [9.011, 0.692, 23.373], [8.974, 2.32, 19.452], [7.536, 4.19, 21.981], [0.318, 3.823, 13.082], [8.533, 7.601, 17.962], [3.757, 0.694, 23.371], [5.009, 0.693, 21.786], [7.539, 0.691, 21.985], [2.098, 9.072, 18.268], [5.01, 7.692, 21.784], [3.757, 7.696, 23.368], [3.76, 4.195, 23.372], [7.416, 9.396, 18.448], [8.498, 2.258, 16.84], [3.803, 4.87, 18.248], [1.174, 5.948, 22.265], [9.864, 7.186, 16.377], [3.042, 6.649, 16.104], [6.424, 5.942, 22.27], [7.538, 7.695, 21.983], [5.009, 4.194, 21.788], [10.261, 0.694, 21.785], [8.745, 5.697, 19.511], [10.306, 5.947, 23.738], [10.254, 4.117, 19.613], [5.018, 4.178, 13.385], [6.329, 2.446, 20.211], [2.287, 7.699, 21.977], [2.289, 0.698, 21.979], [5.186, 9.618, 15.354], [6.423, 2.44, 22.271], [6.602, 4.775, 14.937], [1.171, 9.448, 22.266], [0.382, 0.215, 17.785], [4.96, 0.846, 19.715], [10.302, 9.448, 23.74], [1.174, 2.447, 22.268], [2.612, 2.447, 23.797], [0.743, 5.915, 20.167], [3.321, 4.301, 15.624], [5.862, 6.003, 19.987], [10.496, 4.24, 17.704], [5.048, 9.443, 23.738], [9.011, 4.192, 23.368], [5.054, 2.443, 23.745], [5.056, 5.947, 23.744], [7.859, 9.444, 23.804], [2.288, 4.197, 21.981], [3.843, 2.404, 19.492], [10.314, 0.721, 19.647], [10.26, 4.193, 21.782], [9.834, 0.182, 15.998], [5.624, 3.118, 15.564], [3.096, 7.453, 18.838], [0.24, 1.152, 12.273], [8.052, 1.576, 12.763], [0.452, 5.907, 15.266], [5.138, 6.227, 11.665], [7.493, 2.398, 18.496], [0.54, 7.646, 17.942], [3.954, 7.629, 13.422], [6.28, 0.964, 15.501], [0.187, 9.158, 11.327], [6.074, 7.842, 18.155], [2.248, 5.836, 14.36], [9.682, 3.611, 15.811], [2.697, 9.682, 16.466], [10.202, 8.821, 15.451], [4.061, 2.955, 14.559], [10.441, 7.673, 12.161], [6.484, 0.86, 18.296], [4.044, 1.285, 15.4], [8.969, 9.51, 19.688], [1.069, 2.239, 13.418]]}, "structure_after_r2SCAN": {"cell_angstrom": [10.5, 10.5, 29.0], "elements": "Si Si O O O O Si Si O Si Si Si O O Si O O O O O Si Si Si O Si Si O O Si Si O Si O O O O O Si Si O O O O O O O O O O O Si O Si O O O Si O O O Si O O O O O O O O Si Si O O O O O Hf Hf Hf O O O Hf O O O O O Hf O Hf O Hf O O O O Hf O O Hf O Hf Hf Hf O O Hf Hf O Hf O O O O O Hf O O O O O Hf Hf Hf O Hf O Hf O O O O O O Hf O O O O O Hf O Hf O O O Po O O Al O O Po O O Po Po O O Al Al O O O Al", "tags": "1110111010001000001010101001111100010000111001100100101001011110011001011121111112121222212121211222122211121122221211122121211222111122222211211111111111111111111111", "positions_angstrom": [[2.794, 8.619, 12.769], [8.222, 0.96, 9.156], [2.146, 5.826, 9.587], [2.651, 1.291, 7.192], [2.847, 9.913, 13.722], [7.848, 10.297, 11.687], [5.406, 7.194, 12.793], [8.625, 1.405, 6.083], [8.69, 7.852, 12.565], [2.862, 2.906, 7.123], [1.826, 6.92, 8.476], [10.411, 3.842, 6.033], [6.104, 8.544, 12.31], [6.499, 3.457, 7.356], [7.624, 4.631, 7.4], [4.256, 3.054, 6.202], [7.015, 5.874, 6.577], [8.949, 10.359, 5.66], [6.312, 6.439, 13.86], [7.37, 8.236, 5.535], [0.261, 0.197, 10.93], [3.783, 0.12, 7.23], [2.495, 4.281, 9.9], [3.461, 9.398, 6.199], [7.614, 8.698, 11.727], [7.291, 8.768, 8.741], [8.755, 1.414, 7.726], [9.006, 4.017, 11.13], [0.01, 4.454, 11.566], [7.702, 3.881, 10.198], [0.157, 6.042, 11.636], [4.996, 4.598, 11.735], [2.096, 7.242, 5.33], [6.136, 8.044, 7.851], [7.091, 1.838, 5.597], [3.649, 4.126, 11.009], [9.135, 4.276, 6.946], [0.604, 6.722, 5.817], [6.324, 7.329, 6.387], [3.176, 3.6, 8.582], [0.132, 1.793, 14.969], [1.685, 0.353, 10.12], [7.587, 2.291, 9.841], [7.843, 4.937, 8.964], [9.776, 2.42, 5.451], [7.577, 8.117, 10.182], [1.618, 8.389, 9.126], [1.421, 3.504, 6.616], [3.222, 7.095, 7.653], [8.247, 0.597, 14.34], [3.409, 7.758, 6.174], [8.639, 8.682, 7.782], [3.714, 5.357, 16.562], [4.869, 7.239, 5.666], [3.117, 8.944, 11.216], [10.0, 7.893, 5.552], [8.78, 8.806, 6.133], [1.433, 7.743, 13.156], [7.026, 10.352, 8.989], [6.376, 4.01, 11.118], [3.492, 10.143, 15.216], [5.91, 1.304, 13.337], [5.318, 5.643, 16.366], [5.224, 0.85, 7.006], [3.758, 9.966, 8.691], [1.081, 3.748, 10.516], [7.898, 3.527, 14.116], [0.204, 5.249, 5.196], [0.657, 6.54, 7.434], [2.579, 9.545, 9.773], [5.748, 2.313, 6.484], [9.578, 0.561, 9.898], [3.477, 9.76, 19.056], [6.392, 3.943, 18.165], [7.542, 2.382, 23.618], [7.907, 10.034, 16.61], [6.855, 5.957, 17.951], [4.712, 3.961, 19.437], [4.477, 7.819, 19.496], [8.008, 5.521, 16.154], [2.615, 2.55, 13.427], [2.292, 5.886, 23.612], [9.666, 7.385, 19.481], [9.983, 2.384, 23.561], [5.861, 9.421, 19.991], [7.544, 5.88, 23.614], [2.285, 9.385, 23.616], [9.937, 7.637, 21.605], [8.688, 7.634, 23.191], [0.732, 9.378, 19.909], [6.101, 9.381, 22.091], [0.608, 2.36, 19.972], [8.689, 0.631, 23.193], [8.682, 2.264, 19.291], [7.214, 4.128, 21.802], [0.29, 3.856, 13.06], [8.253, 7.562, 17.791], [3.435, 0.633, 23.191], [4.688, 0.632, 21.607], [7.217, 0.629, 21.805], [1.814, 9.014, 18.112], [4.688, 7.631, 21.604], [3.436, 7.634, 23.188], [3.438, 4.134, 23.193], [7.125, 9.332, 18.258], [8.23, 2.248, 16.699], [3.57, 4.872, 18.073], [0.852, 5.886, 22.085], [9.594, 7.138, 16.21], [2.818, 6.606, 15.908], [6.102, 5.88, 22.09], [7.216, 7.633, 21.803], [4.688, 4.132, 21.608], [9.939, 0.633, 21.606], [8.477, 5.633, 19.311], [9.984, 5.886, 23.558], [9.98, 4.06, 19.447], [4.898, 4.182, 13.313], [6.041, 2.377, 20.019], [1.966, 7.637, 21.797], [1.967, 0.636, 21.8], [5.02, 9.565, 15.362], [6.101, 2.379, 22.091], [6.438, 4.716, 14.805], [0.849, 9.386, 22.086], [0.129, 0.161, 17.632], [4.663, 0.786, 19.526], [9.98, 9.386, 23.561], [0.852, 2.385, 22.088], [2.29, 2.385, 23.617], [0.451, 5.861, 19.986], [3.113, 4.239, 15.471], [5.59, 5.948, 19.82], [10.293, 4.163, 17.541], [4.726, 9.381, 23.559], [8.689, 4.13, 23.189], [4.732, 2.381, 23.565], [4.734, 5.885, 23.564], [7.537, 9.382, 23.624], [1.966, 4.135, 21.802], [3.57, 2.352, 19.27], [10.011, 0.669, 19.482], [9.938, 4.131, 21.603], [9.632, 0.126, 15.831], [5.478, 3.048, 15.457], [2.799, 7.395, 18.681], [0.151, 1.19, 12.208], [7.8, 1.585, 12.66], [0.23, 5.878, 15.121], [5.11, 6.198, 11.545], [7.198, 2.352, 18.348], [0.262, 7.586, 17.764], [3.892, 7.534, 13.339], [6.119, 0.913, 15.41], [0.196, 9.167, 11.362], [5.787, 7.775, 17.979], [2.009, 5.778, 14.206], [9.474, 3.553, 15.698], [2.453, 9.631, 16.327], [9.969, 8.767, 15.282], [3.912, 2.884, 14.489], [10.371, 7.684, 12.147], [6.187, 0.812, 18.081], [3.868, 1.238, 15.372], [8.66, 9.476, 19.499], [0.964, 2.216, 13.374]]}, "run_times": ["melt and quench of 2 cells with the learned potential PET-MAD, 64 runs (166 atoms): 2,505 to 5,119 s each on 4 vCPUs (AMD EPYC, Intel Xeon).", "r²SCAN relaxation, 127 runs (166 atoms): 404 to 3,787 s each on 16 vCPUs (AMD EPYC, Intel Xeon).", "HSE06 single point, 4 runs (166 atoms): 652 to 1,815 s each on 16 vCPUs (AMD EPYC, Intel Xeon)."]}